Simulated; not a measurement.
{"formula": "Ba8PtAu2In", "space_group": "P2/m", "property": "magnetic ground state among collinear orders", "method": {"name": "r²SCAN", "program": "dft", "known_error": "On metals with no moment on V to Ni or in an f shell in our tests, it told rightly whether a magnet has a net moment or is an antiferromagnet in 4 of 7, gave moments to 7 of 18 that have no magnetic order, and made weak magnets' moments several times too large. Its competing phases and elements may have used any of our builds. Put on one zero, their energies agreed within 0.13 meV per atom in nine of ten, but about one magnetic run in fifty ended in another state."}, "notes": ["The moments are spins alone, and a site's is that within a sphere whose radius is about 0.4 of its atom's shortest bond.", "The values with spin–orbit coupling rest on a further run, with no atom moved and the spins started along c. All the others leave it out.", "The polarisation is averaged over about 0.1 eV."], "caution": "Some of these results are doubtful; see the notes after them.", "values": {"magnetic_order": "ferromagnetic", "kind_of_order_is_decided_in_this_method": false, "net_moment_μB_per_formula_unit": 0.47, "magnetisation_T": 0.009, "site_moments_μB": {"In": 0.09}, "spin_polarisation_at_fermi_level_percent": 7, "with_spin_orbit": {"net_spin_moment_μB_per_formula_unit": 0.22}, "without_it_on_the_same_k_points": {"net_spin_moment_μB_per_formula_unit": 0.29}, "list_of_orders": [{"order": "parallel spins", "energy_meV_per_magnetic_atom": 0}, {"order": "no moments", "energy_meV_per_magnetic_atom": 8.2}]}, "structure": {"cell": {"a": 7.681, "b": 9.891, "c": 7.909, "beta": 91.05}, "sites": [["Ba", "2m", 0.2676, 0, 0.6875], ["Ba", "2n", 0.2777, 0.5, 0.6602], ["Ba", "4o", 0.2208, 0.2248, 0.1778], ["Pt", "1a", 0, 0, 0], ["Au", "2l", 0.5, 0.2442, 0.5], ["In", "1b", 0, 0.5, 0]], "relaxed_in": "r²SCAN", "starting_structure": "a calculated one from the Alexandria database"}, "ground_state": {"method": "r²SCAN", "program": "dft", "energy_above_hull_meV_per_atom": 60}, "notes_on_the_results": {"notes": ["By their coarse meshes of k-points, the list's energies can be several meV off.", "The magnetic order is undecided, since no order with opposed spins was tried. The values are for parallel spins. DFT often gives a metal weak moments that the real one lacks, so this one's may not be real.", "This is the lowest state found from two collinear starts. The list's distances and energies, per In, are from rougher runs with fewer k-points, on the structure relaxed from parallel spins. With the two compared states relaxed and with the full k-points, the best other state lies 8.6 meV per In higher. Most of the moment lies outside the spheres of the atoms that count as magnetic, so these energies aren't couplings between those atoms' spins.", "Its states at the Fermi level have no value with spin–orbit coupling, since the ground state and the further runs with it and without it don't all have the same net moment, which may or may not be the coupling's doing."]}}